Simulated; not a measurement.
{"formula": "La2Ni12Si7", "space_group": "P-6", "property": "Bader charges", "method": {"name": "r²SCAN, with Bader's analysis of the density", "program": "our DFT code", "known_error": "In our tests on over 100 crystals, our DFT code's and VASP's mean charges of an element differed by 0.01 e in the median, and by about 0.3 e at most, in perchlorates, where our DFT code's match a calculation with all the electrons."}, "notes": ["Sites are numbered by element in the order of the structure's list, and are given only where an element's atoms differ by 0.05 e or more.", "A Bader charge is not an oxidation state: in a salt it's usually smaller, and in an alloy it also counts how the atoms share the space.", "Our own script averages the atoms' charges, and gives any maximum of the density on a bond between two like atoms of a non-metal or metalloid to those atoms.", "Electrons between the atoms, as in an electride, count as an atom's unless the density has a maximum there."], "structure": {"cell": {"a": 9.21, "c": 3.764}, "sites": [["La", "1a", 0, 0, 0], ["La", "1d", "1/3", "2/3", 0.5], ["Ni", "3j", 0.1197, 0.386, 0], ["Ni", "3j", 0.3913, 0.1937, 0], ["Ni", "3k", 0.0293, 0.7493, 0.5], ["Ni", "3k", 0.5643, 0.1372, 0.5], ["Si", "1e", "2/3", "1/3", 0], ["Si", "3j", 0.0443, 0.6007, 0], ["Si", "3k", 0.2744, 0.027, 0.5]], "relaxed_in": "r²SCAN", "starting_structure": "a calculated one from the Alexandria database"}, "values": {"mean_charges_e": {"La": 1.48, "Ni": -0.35, "Si": 0.18}, "charges_of_unlike_sites_e": {"Ni1": -0.49, "Ni2": -0.48, "Ni3": -0.35, "Ni4": -0.1, "Si1": 0.57, "Si2": 0.1, "Si3": 0.14}, "mean_basin_volumes_Å3": {"La": 18.8, "Ni": 12.4, "Si": 12.9}}, "ground_state": {"method": "r²SCAN", "program": "our DFT code", "energy_above_hull_meV_per_atom": 77, "magnetic_order": "none"}, "run_times": {"this_property": ["Our DFT code, r²SCAN single point with Bader charges (21 atoms, 468 k-points): 65 s on 16 vCPUs (Intel Xeon)."]}}